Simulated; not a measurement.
{"formula": "Ba3HfF10", "space_group": "Cmcm", "property": "point defect", "of": {"defect": "Hf vacancy"}, "method": {"name": "r²SCAN supercell at one k-point, searched from several starting structures in PBEsol, corrected for its size, and set against HSE06's band edges", "program": "VASP 6.6.1, with our DFT code for the band edges and the permittivity, and pydefect 0.10.1 for the correction"}, "notes": ["Charges from +2 to −4 were calculated, in a supercell of 56 atoms whose images lie 10.6 Å apart. There, at one mean-value k-point, away from Γ, VASP relaxed 56 defect structures with PBEsol, and then, with r²SCAN, the best at each charge that the defect held. A relaxation stops, often at its first step in the second functional, once it is predicted to gain under 4 meV more in the first or 8 meV in the second, and that gain is counted. One that runs out of steps may have up to 50 meV left. The size correction (after Kumagai and Oba) uses a static permittivity of 8.1 to 13.9 by axis.", "Each charge's spin was chosen at a k-point that splits degenerate levels, and in PBEsol unless another came close there, so a higher one may be the true one. Only the nearest neighbours are listed, so longer bonds may be left out.", "The remaining notes are on the crystal's structure and ground state.", "The gap of a halide in r²SCAN is typically 25 to 35% too narrow, by our tests."], "caution": "Some of these results are doubtful; see the notes after them.", "structure": {"cell": {"a": 10.964, "b": 13.302, "c": 6.084}, "sites": [["Ba", "4c", 0, 0.1117, 0.25], ["Ba", "8g", 0.2133, 0.3884, 0.25], ["Hf", "4c", 0, 0.68, 0.25], ["F", "8e", 0.1387, 0, 0], ["F", "8f", 0, 0.3976, 0.0394], ["F", "8g", 0.1621, 0.5961, 0.25], ["F", "16h", 0.1165, 0.2315, 0.5412]], "relaxed_in": "r²SCAN", "starting_structure": "a guess, made by putting other elements into another crystal's structure, and relaxing or resizing it with learned potentials"}, "values": {"stable_charges": null, "transition_levels": null}, "ground_state": {"method": "r²SCAN", "program": "our DFT code", "energy_above_hull_meV_per_atom": 4, "magnetic_order": "none"}, "notes_on_the_results": {"notes": ["The band edges are HSE06's, by our DFT code, 9.0 eV apart. Aligned by the mean electrostatic potential, HSE06's valence-band top lies 1.06 eV below r²SCAN's, and its conduction-band bottom 0.57 eV above r²SCAN's, whose gap is 7.33 eV with the supercell's settings. These values leave out spin–orbit coupling, which hardly changes the ground state's gap. Unless it is said below, a deep level stays put while those edges move, so its depth changes by that edge's shift.", "The defect's levels aren't settled, since at a charge of +2 a run didn't finish or didn't settle.", "The study goes on without counting those runs of the defect, so none of the numbers below is settled. As the Fermi level rises through the gap, the defect's charge goes from +2 to +1, then 0, then −1, then −2, then −3, then −4. (+2/+1) lies 1.14 eV above the valence-band top and 7.81 eV below the conduction-band bottom. (+1/0) lies 1.67 eV above the valence-band top and 7.28 eV below the conduction-band bottom. (0/−1) lies 1.97 eV above the valence-band top and 6.98 eV below the conduction-band bottom. (−1/−2) lies 2.48 eV above the valence-band top and 6.47 eV below the conduction-band bottom. (−2/−3) lies 3.18 eV above the valence-band top and 5.77 eV below the conduction-band bottom. (−3/−4) lies 3.50 eV above the valence-band top and 5.45 eV below the conduction-band bottom.", "At a charge of −4, its 8 nearest F (at first 2.04 to 2.15 Å away) move by 0.2 to 0.7 Å outwards. At a charge of −3, with one unpaired electron and 98% of the atoms' spin on two F, one F atom nearby moves 1.1 Å, and then has 1 F at 2.02 Å, while 7 other F atoms move 0.5 to 1.0 Å. At a charge of −2, with two unpaired electrons and 89% of the atoms' spin on three F, one F atom nearby moves 1.7 Å towards the site, and then has 2 F at 1.91 to 2.06 Å. At a charge of −1, with three unpaired electrons and 95% of the atoms' spin on five F, one F atom nearby moves 1.4 Å towards the site, and then has 2 F at 1.92 to 2.01 Å. At a charge of 0, its 8 nearest F (at first 2.04 to 2.15 Å away) move by up to 0.9 Å outwards and 0.7 Å inwards, and 4 atoms have between them formed 2 F–F bonds of 1.68 Å.", "Formation energy, not settled: −0.66 eV with the Fermi level in mid-gap (3.30 eV at the valence-band top and −18.57 eV at the conduction-band bottom), under the conditions of growth that favour the defect most, with a chemical potential, counted from the element at 0 K, of −17.09 eV for Hf, in equilibrium with F₂ gas at 1000 K and 1 bar, solid BaF₂ from the Materials Project and solid Ba₂HfF₈ (structure by analogy). Under the conditions that favour it least, it costs 17.09 eV more. Where the energy is below zero, the defect would form until it had moved the Fermi level. These energies put the crystal 4 meV per atom above its competing phases of other formulas, which is within the functional's error, so it is taken as level with them, which narrows the chemical potentials' range or fixes them.", "At a charge of −3 the defect can capture an electron from the conduction-band bottom, which frees 5.45 eV. Its luminescence isn't settled, since its levels aren't, so these numbers are only for information. The atoms then move, by 7.9 amu^½ Å in mass-weighted distance, and give 3.12 eV to phonons, so the emission peaks at 2.32 eV. Of that relaxation, 0.71 eV is the correction for the cell's size, mostly for the ions' polarisation beyond it. The motion and its forces are only those within the cell. By the forces that set off that motion, the phonons' mean energy is 46 meV, and so the Huang–Rhys factor is 68. That makes the band 0.89 eV wide at half its height in the cold, and 1.06 eV at 300 K. The two states' parabolas cross 0.43 eV up, which is the classical barrier to capture without light. Any error in HSE06's gap passes into these energies.", "At a charge of +2, 0, −2 and −4 at least one starting structure didn't settle, or rearranged the whole cell, and is left out. At a charge of −2 or above, the vacancy's holes can bond the anions around it in many ways. So further starting structures brought those anions together, or moved one towards the empty site. The most promising new structures, if any, were also relaxed in r²SCAN, and count where it finds them clearly lower. A still lower one isn't ruled out. The spin isn't settled, since with two unpaired electrons the charge of 0 lies only about 0.02 eV higher than with none; and with one unpaired electron the charge of −1 lies only about 0.13 eV higher than with three."], "on_the_method": {"known_error": "This sort of defect wasn't checked systematically, but donors' levels deeper than 0.1 eV were 0.4 eV from measured ones on average, and anion vacancies' 0.6 eV; formation energies were 0.5 eV off for Schottky and Frenkel pairs, nearly all in halides, and a like calculation of neutral oxygen vacancies was 0.8 eV off."}}, "run_times": {"this_property": ["Our DFT code, r²SCAN single point (28 atoms, 24 k-points): 13 s on 4 vCPUs (AMD EPYC).", "Our DFT code, HSE06 single point with band energies (28 atoms, 3×3×3 k-mesh, bands at 1 k-point): 2.8 min on 16 vCPUs (AMD EPYC).", "Our DFT code, r²SCAN single point with band energies (28 atoms, 54 k-points, bands at 4 k-points): 26 s on 4 vCPUs (AMD EPYC).", "Our DFT code, r²SCAN DFPT Γ-point phonons, permittivity and Born charges with their ground state (28 atoms, 24 k-points, further k-points of its own for the field's response): 64 s on 16 vCPUs (AMD EPYC).", "pydefect, finite-size charge corrections, 55 runs: 2 to 4 s each on 4 vCPUs, summing to 2.1 min.", "Its runs, timed or not, include those on the perfect crystal, and any on an element, but not those behind its hull of competing phases."]}}